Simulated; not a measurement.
{"formula": "CaIrF6", "space_group": "R-3", "property": "lattice thermal conductivity", "of": {"temperature_K": 300}, "method": {"name": "the phonons' Boltzmann equation with three-phonon, four-phonon and isotope scattering but none by spins, and wave-like tunnelling between branches, on forces from r²SCAN", "program": "The DFT code, phono3py 4.13 and FourPhonon 1.3, with our own scripts for the force constants", "known_error": "Our test against measurement left out runs that failed such a check."}, "notes": ["The crystal is taken as perfectly ordered, and any mixing of its elements on one kind of site, as in a solid solution, would usually lower the conductivity, and greatly if their masses differ widely.", "The forces are those of the ferromagnetic state that was calculated, at 0 K. Heat that the spins carry is left out, and so is their scattering of phonons. That scattering would lower the lattice's part, above all where the spins are disordered. In our test at 300 K, MnF₂, MnO and MnTe, and NiO and Fe₂O₃ with a U, came out at 0.7 to 1.4 times their measured conductivities, but Cr₂O₃ at 3.4 times.", "Wavevectors q are in the reciprocal axes of the conventional cell.", "The values leave out spin–orbit coupling.", "The remaining notes are on the crystal's structure and ground state.", "With spin–orbit coupling a gap in r²SCAN is usually too narrow, so it needn't be nearer the real one than the gap without.", "The magnetic orders were compared without spin–orbit coupling, which is strong on Ir, and can change which is lowest.", "r²SCAN can choose the wrong magnetic order, or give one to a crystal that really has none."], "caution": "Some of these results are doubtful; see the notes after them.", "structure": {"cell": {"a": 5.29, "c": 14.804}, "sites": [["Ca", "3a", 0, 0, 0], ["Ir", "3b", 0, 0, 0.5], ["F", "18f", 0.0325, 0.3752, 0.2441]], "relaxed_in": "r²SCAN", "starting_structure": "a calculated one, made by putting other elements into a structure from the Materials Project or the Crystallography Open Database and relaxing it with the learned potential PET-OMat"}, "values": {"conductivity_W_per_m_K": null}, "ground_state": {"method": "r²SCAN", "program": "dft", "energy_above_hull_meV_per_atom": 0, "magnetic_order": "ferromagnetic", "kind_of_order_is_decided_in_this_method": false}, "notes_on_the_results": {"notes": ["The conductivity isn't settled, since the fitted force constants miss the cubic forces by 29.8%, where the limit is 25%. That is a failure of the fit, which in a magnet or a metal can come of the electrons changing their state as the atoms move.", "The solution itself came to 1.76 W/(m K), as a mean over directions. That and the figures below may be far off, and count as no values. The force constants were fitted to the forces in 170 randomly displaced supercells, with Born charges found by perturbation theory with PBEsol+U, on the crystal as relaxed in that, with a U of 2.5 eV on Ir.", "By direction, the solution came to 1.54 W/(m K) in the plane of a and b, and 2.21 along c.", "The heat capacity is 2.35 MJ/(m³ K). In displacements as large as classical thermal motion's, the cubic forces are 20% of the harmonic ones. The strongest bonds set that figure, which says little of a loosely held atom. Over all the modes, most of which carry little heat, the phonons' widths are on average 7.1% of their frequencies. Four-phonon collisions make 26% of the scattering of those that carry the heat.", "Half of the heat is carried by phonons below 45 cm⁻¹, and nine tenths below 254, in a spectrum that reaches 638 and whose widest gap runs from 477 to 536. Half is carried by free paths of over 4.1 nm, in modes that hold 3.7% of the heat capacity. Half is carried by phonons that are faster than 2.2 km/s, and half by those that live longer than 1.9 ps. These medians follow whichever modes still carry the heat, so more scattering can raise them.", "By frequency, in steps of 50 cm⁻¹ from zero, the shares of the heat are 57, 16, 5, 5, 7 and 6%, with 4% above 300. By branch, counted from the lowest at each wavevector, the first 6 carry 24, 27, 17, 2, 2 and 6%, and the other 18 together 23%.", "These are the 8 modes with the largest shares of the heat on this mesh of 1,089 wavevectors, each with its number of equivalent wavevectors, its frequency, speed and lifetime, and their joint share: branch 3 at q = (1/11, 0, 0), ×6, 20 cm⁻¹, 3.4 km/s, 11 ps, 3.0%; branch 2 at q = (1/11, 0, 0), ×6, 12 cm⁻¹, 2.7 km/s, 17 ps, 2.9%; branch 1 at q = (1/11, 0, 0), ×6, 10 cm⁻¹, 2.2 km/s, 19 ps, 2.1%; branch 2 at q = (0, 1/11, 1/3), ×6, 16 cm⁻¹, 2.5 km/s, 15 ps, 2.1%; branch 3 at q = (1/11, 0, 1/3), ×6, 29 cm⁻¹, 3.3 km/s, 5.5 ps, 1.4%; branch 3 at q = (0, 0, 1/3), ×2, 21 cm⁻¹, 2.9 km/s, 15 ps, 1.4%; branch 2 at q = (1/11, 0, 1/3), ×6, 26 cm⁻¹, 3.3 km/s, 4.4 ps, 1.1%; branch 2 at q = (2/11, −1/11, 1/3), ×6, 26 cm⁻¹, 3.0 km/s, 6.3 ps, 1.0%. The modes nearest Γ also stand for the longer waves that the mesh misses, so their shares, and those of the lowest frequencies, depend on the mesh. The four-phonon rates are sampled at random, so the lifetime and share of a mode that is scattered mostly that way can be far off.", "It would be 32% higher without four-phonon scattering, the same with one isotope of each element, and 1% lower by relaxation times, which treat every collision as resisting the flow. Tunnelling between modes gives 25% of it, or 0.44 W/(m K), which is left out of the shares of the heat above. Our own correction for the longest sound waves, which phono3py's mesh samples poorly, gives 6% of the conductivity. In grains of 100 nm, whose walls scatter every phonon, it is 1.65 W/(m K), or 94% as much. That includes 0.44 W/(m K) of tunnelling, which was calculated again with the walls' scattering added to the modes' widths. Of the heat in those grains, tunnelling aside, half is carried below 48 cm⁻¹ and nine tenths below 259, and the lowest three branches carry 65%. With tunnelling, the conductivity within such a grain is 1.46 W/(m K) along a, 1.46 along b and 2.04 along c. Tunnelling isn't calculated again for the mean values without four-phonon scattering and with one isotope of each element, but is held at 0.44 W/(m K).", "By the fitted force constants, the lowest optical mode at Γ is 103 cm⁻¹, with 100% of its kinetic energy on F; and the lowest mode of the waves that double the cell, at q = (0, 1/2, 1), is 31 cm⁻¹, moving the atoms mostly perpendicular to c, with 58% of its kinetic energy on Ir, 31% on F and 11% on Ca. Under 40 cm⁻¹ the fit can be off by tens of cm⁻¹, and can hide a weak instability. A mode can be low because its atoms are heavy, so these shares needn't show which atom is held most loosely.", "At 300 K its phonons are strongly damped. Heat then also shifts their frequencies, which is left out, and can change the value by a third or more.", "A separate calculation of its harmonic spectrum, by frozen waves, found no imaginary mode at its own wavevectors.", "The remaining notes are on the crystal's structure and ground state.", "The magnetic order is undecided, since the lowest states are too close to rank with confidence.", "The gap depends on the order: in r²SCAN and on the same k-points, another state, with opposed spins and no net moment, has a gap that is 0.09 eV wider.", "Without a U, the gap in r²SCAN of a compound with moments on an open d shell can be several times too narrow.", "Spin–orbit coupling takes the ground state's largest spin moment from 0.52 to 0.33 μB."]}, "run_times": {"this_property": ["Drawing of randomly displaced supercells: 2 s on 4 vCPUs (AMD EPYC).", "r²SCAN single point, 174 runs (spin-polarised): from 25 s (24 atoms, 50 k-points) to 4.8 min (40 atoms, 84 k-points) on 16 vCPUs (AMD EPYC), summing to 3.6 h.", "PBEsol+U single point, 6 runs (8 atoms, spin-polarised): from 6 s (50 k-points, light settings) to 17 s (7×7×7 k-mesh) on 4 vCPUs (AMD EPYC), summing to 60 s.", "PBEsol+U search for the lowest filling of the orbitals, 2 runs (8 atoms, 25 k-points, spin-polarised, light settings): 3 to 13 s each on 4 vCPUs (AMD EPYC).", "PBEsol+U relaxation (8 atoms, 196 k-points, spin-polarised, 7 steps): 10 s on 16 vCPUs (AMD EPYC).", "PBEsol+U single point with band energies (8 atoms, 7×7×7 k-mesh, bands at 174 k-points, spin-polarised): 9 s on 16 vCPUs (AMD EPYC).", "PBEsol+U single point with band energies (8 atoms, 7×7×7 k-mesh, bands at 30 k-points, spin-polarised): 16 s on 4 vCPUs (AMD EPYC).", "PBEsol+U DFPT permittivity and Born charges with their ground state (8 atoms, 6×6×6 k-mesh, further k-points of its own for the field's response, spin-polarised): 20 s on 16 vCPUs (AMD EPYC).", "phono3py and FourPhonon, phonon Boltzmann transport with three-phonon scattering and randomly sampled four-phonon processes, after a fit of force constants to given forces (8 atoms, 1,089 three-phonon q-points): 3.3 min on 16 vCPUs (AMD EPYC).", "Together these used 58 vCPU-hours."]}}